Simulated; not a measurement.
{"formula": "SnOF2", "space_group": "Pca2_1", "property": "electronic permittivity and Born charges", "method": {"name": "HSE06 perturbation theory, with the ions held, on the structure from r²SCAN+rVV10", "program": "dft", "known_error": "In our tests of HSE06 on 19 crystals without moments, the electronic permittivity was typically 2% from the measured one, and at worst 35% too low."}, "notes": ["The indices and the reflectance, at normal incidence, hold well below the gap and above the vibrations, and the polarisability is by Clausius and Mossotti's relation. A single permittivity is a mean over directions, and the single index and the reflectance follow from the mean electronic permittivity. The principal indices are listed lowest first, and the birefringence is their spread.", "Tensors have x along a and y in the plane of a and b, and a Born tensor is that of the atom at its site's listed position, with a row for each direction of the field. An element's sites are numbered in the structure's order.", "The structure's stability wasn't tested in HSE06.", "The values leave out spin–orbit coupling.", "The remaining notes are on the crystal's structure and ground state.", "The gap of a halide in r²SCAN+rVV10 is typically 25 to 35% too narrow, by our tests."], "caution": "The crystal's structure or ground state is in some doubt; see the notes after the results.", "values": {"electronic_permittivity": 2.83, "refractive_index": 1.68, "principal_refractive_indices": [1.603, 1.717, 1.723], "birefringence": 0.121, "reflectance_below_the_gap": 0.065, "electronic_polarisability_Å3_per_formula_unit": 4.52, "electronic_permittivity_tensor": [[2.97, 0, 0], [0, 2.57, 0], [0, 0, 2.95]], "born_charges_e": [{"site": "Sn", "mean": 3.95, "tensor": [[4.36, -0.18, 0.19], [-0.13, 3.17, 0.02], [-0.03, 0.15, 4.31]]}, {"site": "O", "mean": -1.9, "tensor": [[-2.16, -0.46, -0.21], [-0.21, -1.3, 0.25], [-0.37, 0.36, -2.23]]}, {"site": "F1", "mean": -0.89, "tensor": [[-0.78, -0.02, -0.04], [-0.11, -1.11, -0.06], [-0.03, 0.01, -0.79]]}, {"site": "F2", "mean": -1.16, "tensor": [[-1.42, -0.07, 0.55], [0, -0.76, -0.06], [0.56, 0, -1.29]]}]}, "structure": {"cell": {"a": 5.159, "b": 7.509, "c": 5.164}, "sites": [["Sn", "4a", 0.0125, 0.1674, 0], ["O", "4a", 0.1461, 0.0628, 0.3478], ["F", "4a", 0.1701, 0.3881, 0.0748], ["F", "4a", 0.1811, 0.7407, 0.1782]], "relaxed_in": "r²SCAN+rVV10", "starting_structure": "a calculated one from the Open Quantum Materials Database"}, "ground_state": {"method": "r²SCAN+rVV10", "program": "dft", "energy_above_hull_meV_per_atom": 90, "magnetic_order": "none"}, "notes_on_the_results": {"notes": ["Light that passes straight through the layers has indices of 1.717 and 1.723, which differ by 0.007.", "The remaining notes are on the crystal's structure and ground state.", "In a separate calculation of its elastic constants at 0 K, a strain lowered the structure's energy, so it came out mechanically unstable. These values are for it undistorted."]}, "run_times": {"this_property": ["HSE06 single point (16 atoms, 24 k-points): 20 s on 16 vCPUs (Intel Xeon).", "HSE06 DFPT permittivity and Born charges with their ground state (16 atoms, 24 k-points, further k-points of its own for the field's response): 1.8 min on 16 vCPUs (Intel Xeon).", "Together these used 34 vCPU-minutes."]}}